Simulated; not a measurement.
{"material": "anatase TiO₂ with 4 Y for Ti and 2 O vacancies in 8 formula units, in the lowest arrangement found, stress-free", "wanted": "its permittivity, soft modes and gap, as a capacitor's dielectric", "series": ["anatase TiO₂ with 4 M for Ti and 2 O vacancies in 8 formula units, in the lowest arrangement found, stress-free: M changes", "anatase TiO₂ with n times 2 Y for Ti and 1 O vacancy, in the lowest arrangement found, stress-free: the share changes"], "method": "Plane-wave PAW DFT in VASP 6.6.1 (a patched build, r10 and r13), at 0 K and without spin, in a neutral periodic cell, Ti₄Y₄O₁₄. It has a cutoff of 600 eV, mostly the GW potentials, a correction for Pulay stress, and 8 k-points, moved a quarter of a step off Γ. The learned potential PET-MAD relaxed all 194 distinct arrangements of the added and missing atoms. It then searched for distortions from 222 shaken starts, and PBEsol relaxed its lowest 4 minima and went on from the lowest. The arrangements had two searches, of which the second and longer favoured symmetric ones, and replaced the first only if PBEsol put it 3 meV per formula unit lower. As the cell repeats, its added Y atoms form endless rows of sites under 4 Å apart. Each functional relaxed the atoms and the lattice itself, and went on downhill wherever a vibration at Γ was unstable, alone or with a strain, whose stiffness was taken from the learned potential. So only distortions with this cell's period were tried. PBEsol had put another form of the anatase cell, with 1.3% less volume, within 3 meV per formula unit of its own, so r²SCAN+rVV10 and the LDA then relaxed it too. Each functional's values are for the lowest minimum of this phase that it reached, to within 0.5 meV per formula unit, and any force constants that it takes from PBEsol are for PBEsol's own relaxation of that form or of its start. Force constants are by central differences: along all 63 directions in PBEsol, and along the soft and polar ones (16 in r²SCAN+rVV10 and 16 in the LDA) in the others, with PBEsol's between the rest. Optical permittivities and Born charges are by perturbation theory, which VASP doesn't have for meta-GGAs. So each permittivity that is labelled r²SCAN+rVV10 has that functional's structure and forces, but PBEsol's optical part and Born charges on that structure. For fields of 1 MV/cm, the atoms are relaxed at fixed strain under the field's forces on their zero-field Born charges, with the symmetry that the field leaves. Gaps are on a finer mesh through Γ. A hybrid's is for the r²SCAN+rVV10 structure, as PBEsol's gap there plus the hybrid's change from it on a coarse mesh. The dielectric-dependent hybrid is PBE0 with its share of exact exchange set to 1 over PBEsol's mean optical permittivity there.", "definitions": "Permittivities are relative and at fixed strain, for one domain with classical ions at 0 K, and have no part from moving walls, hopping defects or carriers. a, b and c are the conventional axes of the ideal anatase structure, as this cell deforms them. Where it shears them, values along a, b and c are along the three perpendicular directions that lie nearest to them. A mean is a third of the trace. A numerical range is for every force constant being 0.1 eV/Å² stiffer or softer, and a permittivity is given as over a value where a direction that carries a dipole is too flat to resolve. The permittivity between two fields is the change in electric displacement over the change in field, each applied to the relaxed cell. An axis's soft mode is the lowest transverse vibration that gives at least a tenth of the ions' permittivity along it, or else the one that gives most. Where several give about a tenth, a slight change in the forces can change which that is. A negative frequency is an imaginary one. A polar distortion is one that allows a polarisation which the ions on their ideal sites wouldn't, and may be only a dopant's off-centring. Shifts are from the nearest ideal sites, less the anions' mean shift. Their polarisation has no part from the electrons, and includes that of the atoms that move around a dopant or vacancy, which isn't ferroelectricity. Space groups hold within 0.012 Å, and coordinations are Hoppe's effective ones. A cell's framework is the bonds of the cations on Ti's sites, up to 1.3 times each one's mean length. The cell counts as its phase while it keeps most of the ideal framework's bonds, gains few others, and keeps roughly its shape, so it may be tilted, distorted, or rebuilt around a dopant.", "known_errors": ["Against measurements, where the first method is judged by marks that were set beforehand. In these checks alone, a cell with any polar distortion counts as having a 1/ε of 0, since none of the measured crystals is ferroelectric.", "1/ε of rutile, anatase, SnO₂ and GeO₂ at room temperature, in r²SCAN+rVV10, PBEsol and the LDA: 7 values are off by a mean 27%, 31% and 21%, or with signs −23%, −31% and −19% (mark 20%). That misses.", "1/ε of rutile, titanates and BaZrO₃ under 50 K, in r²SCAN+rVV10, PBEsol and the LDA: 6 values are off by a mean 32%, 49% and 31%, or with signs −27%, −49% and −2.7% (mark 20%). That misses.", "1/ε between undoped oxides or their axes, in r²SCAN+rVV10, PBEsol and the LDA: 20 changes are off by 23%, 24% and 26% of their mean size (mark 50%); the sign is right in 20, 20 and 20 of 20 (mark 80%). That passes. Scored again afterwards, with each polar cell's own permittivity: 20 changes are off by 24%, 26% and 26% of their mean size; the sign is right in 20, 19 and 20 of 20.", "1/ε with doping or alloying, in rutile, perovskites and MgO, where Al in rutile has only a sign, in r²SCAN+rVV10, PBEsol and the LDA: 7 changes are off by 132%, 122% and 136% of their mean size (mark 50%); the sign is right in 8, 5 and 7 of 10 (mark 80%). That misses. Scored again afterwards, with each polar cell's own permittivity: 7 changes are off by 62%, 72% and 63% of their mean size; the sign is right in 8, 6 and 7 of 10.", "SrTiO₃'s permittivity between ±1 MV/cm at room temperature, from a fit that is probably extrapolated, and which of two directions in rutile a field lowers more, in r²SCAN+rVV10, PBEsol and the LDA: 1 value is off by 39%, 54% and 17%, or with signs 39%, 54% and 17% (mark 30%); the sign is right in 1, 1 and 1 of 1 (mark 100%). That misses.", "Undoped oxides' soft modes at room temperature, in r²SCAN+rVV10, PBEsol and the LDA: 11 values are off by a mean 17%, 27% and 15%, or with signs −14%, −27% and −9% (mark 15%). That misses.", "Undoped oxides' lattice constants at room temperature, in r²SCAN+rVV10, PBEsol and the LDA: 12 values are off by a mean 0.2%, 0.3% and 1.2%, or with signs −0.2%, −0.3% and −1.2% (mark 0.5%). That passes.", "Undoped oxides' optical permittivity, which for the first method is PBEsol's on its structure, in r²SCAN+rVV10, PBEsol and the LDA: 7 values are off by a mean 15%, 16% and 15%, or with signs 15%, 16% and 15% (mark 10%). That misses.", "Undoped oxides' gaps, mostly optical ones, in HSE06, the dielectric-dependent hybrid, r²SCAN+rVV10, PBEsol and the LDA: 18 values are off by a mean 8%, 6%, 29%, 42% and 40%, or with signs −2.6%, 3.0%, −29%, −42% and −40% (mark 10%); 11 changes are off by 38%, 20%, 38%, 48% and 43% of their mean size (mark 50%); the sign is right in 10, 11, 10, 9 and 10 of 11 (mark 80%). That passes.", "A ferroelectric cell's permittivity is that of one frozen domain. So a dopant or strain that makes it more polar can lower it here, and yet raise it at room temperature, by bringing the Curie point nearer. No such permittivity has a check against measurements.", "A finer k-mesh moved a soft mode's force constant by up to 0.1 eV/Å² in rutile, anatase and SrTiO₃, which is about 3% of a permittivity of 100, and 30% of one of 1,000. Equivalent axes can differ by as much. Four cases were repeated whole on finer meshes, which moved their gaps by under 1%.", "In the first 63 repeats in Quantum ESPRESSO, with other potentials, PBEsol's 1/ε differed by a median 3%. Soft crystals differed more: KTaO₃'s permittivity was about 330 here and 2,500 there, and BaO's 109 and 75.", "A doped cell is one arrangement, and not an average over them. So the arrangement, and the cell's shape, can decide the sign of a change, and of a trend with the share.", "The learned potential slightly favours polar forms. Of the first 135 cells that were searched again from another seed, two ended lower, by 1 and 4 meV per formula unit. "], "doubts": ["Some of these results are doubtful; see the notes after them."], "static_permittivity_along_a_b_c": {"r²SCAN+rVV10": [11.3, 15.9, 13.3], "PBEsol": [19.0, 11.2, 16.1], "LDA": [19.9, 10.8, 17.2]}, "mean_static_permittivity": {"r²SCAN+rVV10": 13.5, "PBEsol": 15.4, "LDA": 16.0}, "principal_static_permittivities": {"r²SCAN+rVV10": [11.2, 13.3, 16.0], "PBEsol": [11.1, 11.2, 23.9], "LDA": [10.8, 10.8, 26.2]}, "optical_permittivity_along_a_b_c": {"PBEsol on the r²SCAN+rVV10 structure": [4.26, 4.17, 4.3], "PBEsol": [4.22, 4.19, 4.29], "LDA": [4.27, 4.24, 4.38]}, "along each form's most polarisable axis (b in r²SCAN+rVV10; a in PBEsol and the LDA, by PBEsol's values)": {"static_permittivity's_numerical_range": {"r²SCAN+rVV10": [15.4, 16.6], "PBEsol": [18.2, 20.1], "LDA": [19.0, 21.2]}, "permittivity_between_fields_of_±1_MV_per_cm": {"r²SCAN+rVV10": 15.9, "PBEsol": 18.9, "LDA": 19.8}, "polarisation_gained_in_each_field_uC_per_cm2": {"r²SCAN+rVV10": [1.32, 1.32], "PBEsol": [1.59, 1.59], "LDA": [1.66, 1.66]}, "energy_stored_in_each_field_J_per_cm3": {"r²SCAN+rVV10": [0.66, 0.66], "PBEsol": [0.8, 0.8], "LDA": [0.83, 0.83]}}, "soft_mode_along_a_b_c_per_cm": {"r²SCAN+rVV10": [230, 75, 61], "PBEsol": [112, 319, 112], "LDA": [112, 157, 116]}, "its_share_of_the_ions'_permittivity": {"r²SCAN+rVV10": [0.12, 0.12, 0.24], "PBEsol": [0.28, 0.28, 0.28], "LDA": [0.16, 0.1, 0.33]}, "the_cell's_lowest_and_highest_optical_vibration_per_cm": {"PBEsol": [48, 896]}, "gap_eV": {"r²SCAN+rVV10": 4.39, "PBEsol": 3.99, "LDA": 3.95, "HSE06": 5.69, "dielectric-dependent hybrid": 6.31}, "dielectric-dependent_hybrid's_share_of_exact_exchange": 0.236, "space_group": {"r²SCAN+rVV10": "P2_1/c", "PBEsol": "C2/c", "LDA": "C2/c"}, "a_b_c_A": {"r²SCAN+rVV10": [3.678, 3.906, 11.0], "PBEsol": [3.992, 3.676, 10.869], "LDA": [3.938, 3.662, 10.773]}, "angles_deg": {"r²SCAN+rVV10": [90.0, 90.0, 94.1], "PBEsol": [90.0, 95.4, 90.0], "LDA": [90.0, 95.7, 90.0]}, "volume_per_formula_unit_A3": {"r²SCAN+rVV10": 39.4, "PBEsol": 39.7, "LDA": 38.65}, "mean_polar_shift_of_Ti_along_a_b_c_A": {"r²SCAN+rVV10": [0.0, 0.0, 0.0], "PBEsol": [0.0, 0.0, 0.0], "LDA": [0.0, 0.0, 0.0]}, "what_explains_them_in_r²SCAN+rVV10": {"by_element": {"Y": {"mean_bond_A": 2.265, "shortest_bond_A": 2.227, "coordination": 6.0, "largest_shift_A": 1.2, "mean_PBEsol_born_charge_along_a_b_c_e": [4.2, 3.89, 4.13]}, "Ti": {"mean_bond_A": 1.82, "shortest_bond_A": 1.806, "coordination": 4.0, "largest_shift_A": 1.16, "mean_PBEsol_born_charge_along_a_b_c_e": [4.24, 4.42, 4.59]}, "O": {"largest_shift_A": 1.55, "mean_PBEsol_born_charge_along_a_b_c_e": [-2.41, -2.37, -2.49]}}, "framework's_bonds": {"ideal": 42, "lost": 6, "new": 4}, "cations_on_the_sites_beside_each_anion_vacancy": ["Ti Ti Y", "Ti Ti Y"], "valence_edge": {"over_the_mean_potential_at_the_oxygen_cores_eV": 121.76, "elements'_shares": {"O": 0.96}}, "conduction_edge": {"over_the_mean_potential_at_the_oxygen_cores_eV": 126.15, "elements'_shares": {"Ti": 0.84, "O": 0.08, "Y": 0.07}}}, "changes": {"from": "anatase TiO₂, stress-free", "1000 over the mean static permittivity": {"r²SCAN+rVV10": 53.1, "PBEsol": 45.6, "LDA": 40.2, "methods_agree_on_the_sign": "yes"}, "the permittivity between fields of ±1 MV/cm along the most polarisable axis": {"r²SCAN+rVV10": -41.4, "PBEsol": -43.7, "LDA": -33.3, "methods_agree_on_the_sign": "yes"}, "the gap, in eV": {"r²SCAN+rVV10": 1.84, "PBEsol": 1.85, "LDA": 1.84, "HSE06": 2.0, "dielectric-dependent hybrid": 2.81, "methods_agree_on_the_sign": "yes"}}, "r²SCAN+rVV10_structure": {"cell_A": [[3.541, 3.77, 0.0], [3.81, -4.037, 0.0], [0.0, 0.0, -11.0]], "fractional_positions": {"Y": "0.8968 0.6063 0.5160; 0.1032 0.3937 0.2189; 0.1032 0.8937 0.0160; 0.8968 0.1063 0.7189", "Ti": "0.3678 0.1596 0.4956; 0.3678 0.6596 0.7393; 0.6322 0.8404 0.2393; 0.6322 0.3404 0.9956", "O": "0.8010 0.6121 0.3187; 0.1345 0.4425 0.6670; 0.1990 0.8879 0.8187; 0.3576 0.2083 0.0810; 0.1990 0.3879 0.4162; 0.6424 0.7917 0.6539; 0.8655 0.0575 0.1670; 0.1345 0.9425 0.5679; 0.5000 0.5000 0.8675; 0.6424 0.2917 0.5810; 0.8655 0.5575 0.0679; 0.5000 0.0000 0.3675; 0.8010 0.1121 0.9162; 0.3576 0.7083 0.1539"}}, "notes_on_the_results": {"doubts": ["The anatase cell ends in another form in r²SCAN+rVV10 than in PBEsol and the LDA, so their values are for different structures, in which some distances differ by about 0.4 Å or more, even at one volume.", "From some starts the learned potential relaxed the anatase cell into another structure, which it put about 52 meV per formula unit lower, so that cell is probably only metastable.", "The anatase cell is partly rebuilt, since in r²SCAN+rVV10 its framework has 4 bonds that the ideal phase lacks.", "The anatase cell is partly rebuilt, since in PBEsol and the LDA its framework has 5 bonds that the ideal phase lacks.", "The functionals end in different space groups, which adds to their differences."]}, "run_times": ["a search with the learned potential PET-MAD (22 atoms): 346 s on 16 vCPUs (AMD EPYC).", "a search with the learned potential PET-MAD (22 atoms): 370 s on 32 vCPUs (Intel Xeon).", "PBEsol relaxation in VASP, 6 runs (22 atoms): 136 to 192 s each on 16 vCPUs (AMD EPYC).", "PBEsol forces on displaced atoms in VASP, 4 runs (22 atoms): 627 to 1,222 s each on 16 vCPUs (AMD EPYC, Intel Xeon).", "r²SCAN+rVV10 relaxation in VASP, 3 runs (22 atoms): 512 to 620 s each on 16 vCPUs (AMD EPYC).", "PBEsol permittivity and Born charges by perturbation theory in VASP, 3 runs (22 atoms): 653 to 1,023 s each on 16 vCPUs (AMD EPYC, Intel Xeon).", "r²SCAN+rVV10 forces on displaced atoms in VASP, 5 runs (22 atoms): 566 to 1,068 s each on 16 vCPUs (AMD EPYC, Intel Xeon).", "LDA relaxation in VASP, 2 runs (22 atoms): 128 to 214 s each on 16 vCPUs (AMD EPYC, Intel Xeon).", "LDA forces on displaced atoms in VASP, 2 runs (22 atoms): 220 to 595 s each on 16 vCPUs (AMD EPYC).", "r²SCAN+rVV10 relaxation under constant forces in VASP (22 atoms): 563 s on 16 vCPUs (AMD EPYC).", "r²SCAN+rVV10 levels on a fine mesh in VASP (22 atoms): 403 s on 16 vCPUs (Intel Xeon).", "PBEsol relaxation under constant forces in VASP (22 atoms): 230 s on 16 vCPUs (Intel Xeon).", "PBEsol levels on a fine mesh in VASP, 3 runs (22 atoms): 329 to 362 s each on 16 vCPUs (AMD EPYC).", "LDA permittivity and Born charges by perturbation theory in VASP (22 atoms): 645 s on 16 vCPUs (AMD EPYC).", "LDA relaxation under constant forces in VASP (22 atoms): 164 s on 16 vCPUs (AMD EPYC).", "LDA levels on a fine mesh in VASP (22 atoms): 253 s on 16 vCPUs (AMD EPYC).", "HSE06 single point in VASP, 2 runs (22 atoms): 487 to 599 s each on 32 vCPUs (AMD EPYC, Intel Xeon).", "dielectric-dependent hybrid single point in VASP (22 atoms): 443 s on 32 vCPUs (Intel Xeon).", "a relaxation with the learned potential PET-MAD (22 atoms): 35 s on 8 vCPUs (Intel Xeon)."]}